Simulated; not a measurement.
{"fragment": "Ti(cyclo[CCHCHCHCHCH])", "formula": "TiC6H5", "face": "C54-TiSi₂(111)", "about": "Part of a network of reactions for the thermal atomic layer deposition of TiSi2 on itself. The slab was cut from the crystal at rev-vdW-DF2's lattice (a = 4.805, b = 8.267, c = 8.541 Å), and is 6.9 Å thick, with its lowest 42% of atoms held and Si outermost. In rev-vdW-DF2 it had the lowest surface energy of 26 endings of 9 low-index faces that aren't polar, each in its smallest cell, at chemical potentials midway between those of the film's equilibria with its two neighbouring solids. In rev-vdW-DF2's tests of this slab with Cl, CO and an adatom, a finer k-mesh than the energies' moved an energy of adsorption by up to 0.01 eV (1.1%), a wider cell (where the site was the same) by 0.006 eV (0.5%), and more held layers by 0.04 eV (3.5%), where the percentages are of those energies' mean size. The film is taken to be this form of the crystal, though it may grow in another, or be amorphous.", "method": "Plane-wave PAW DFT. rev-vdW-DF2 made the structures and vibrations, from starts that learned potentials proposed, and r²SCAN+rVV10, optB88-vdW and RPBE are single points on those structures. optB88-vdW is close kin to rev-vdW-DF2, so their agreement shows little, and RPBE has no dispersion, so it binds large fragments too weakly. A star marks what is adsorbed. Each fragment is alone in its cell on a clean face, where a film that grows is crowded and rough. Energies are electronic, with no zero-point energy unless they say so. The slab is Ti24Si48, with its lowest 30 atoms held, in a cell of 1.36 nm² by 22.5 Å, with a dipole correction. Its k-mesh is 2×2 shifted for structures and 3×3 for energies, which are extrapolated from a Gaussian smearing of 0.2 eV. Each energy had a search for lower electronic states. rev-vdW-DF2's also tested for a magnet, and the other methods have spin only where it found one. Free molecules and solids were relaxed in rev-vdW-DF2 too, in cells and meshes of their own, and each method has one cutoff for them and the slab. Atoms count as bonded within 1.22 times the sum of their covalent radii plus 0.1 Å, and hollows of different stacking aren't told apart. Wavenumbers are with the slab held still, so by the reduced mass the stretch of a bond to one of its atoms is too low, by up to about half where that atom is much the lighter.", "search": "The learned potential PET-MAD relaxed 112 starts, which were made by docking it at random sites. It then tried 96 changes to the lowest. Another learned potential relaxed 144 more starts. DFT relaxed 3 of the proposed structures.", "known_errors": ["Against 9 binding energies of H, O and small molecules on Ru, Rh and Ir, derived from measurements, the mean absolute error was 0.33 eV (29% of the mean size) in rev-vdW-DF2, 0.49 (43%) in r²SCAN+rVV10, 0.33 (29%) in optB88-vdW and 0.29 (25%) in RPBE. In rev-vdW-DF2, all of them were too strong. RPBE's error is mostly that of NH₃ and two alkanes, which it binds too weakly or not at all. In rev-vdW-DF2, 7 differences between them of over 0.2 eV (0.61 on average) were 25% off, and 100% had the right sign. So rev-vdW-DF2 missed our pass mark (0.2 eV and 25%, with differences under 50% off and 85% right in sign). Trends between faces are barely tested. No measured case had a halogen, a precursor or a large ligand, or was on Mo or a compound.", "In all 26 whole reactions that were checked against tabulated enthalpies (of metal halides, carbonyls and RuO₄), all four methods put the way from the gaseous precursor to the film too far uphill, by a mean 1.6 to 1.9 eV a molecule (47% to 57% of the mean size). Their spread doesn't show this error, and how it's shared among the steps is unknown.", "A random 75 early fragments were searched again, about three times as hard and from another seed. In rev-vdW-DF2 that found a state over 0.1 eV lower (3% of a mean formation energy) in 6 of them, by at most 0.8 eV. The larger ones among them had had about 50 to 65 starts on PET-MAD, where later ones have 112."], "first_starts_that_became_something_else_on_PET-MAD": {"TiH(cyclo[CCCHCHCHCH])*": 3, "TiH(cyclo[CCCCHCHCH])* + H*": 1, "TiH(cyclo[CCHCHCCHCH])*": 1}, "formation_energy_eV": {"reaction": "Ti(solid) + 6 CH4(g) → Ti(cyclo[CCHCHCHCHCH])* + 9.5 H2(g)", "rev-vdW-DF2": 4.92, "r²SCAN+rVV10": 5.75, "optB88-vdW": 4.87, "RPBE": 6.55, "range": "1.68 eV, 30% of their mean size (0.88 eV without RPBE)", "signs": "agree"}, "in_rev-vdW-DF2": {"bonded": "Ti to 4 Si and 2 Ti; C to 1 Si", "bonds_to_the_slab_Å": {"Ti1–Si(s)": [2.56, 2.6, 2.79, 2.92], "Ti1–Ti(s)": [2.74, 3.38], "C2–Si(s)": [1.91]}, "own_bonds_Å": {"Ti1–C2": 2.29, "Ti1–C3": 2.37, "C2–C3": 1.44, "Ti1–C5": 2.4, "C3–C5": 1.41, "Ti1–C7": 2.38, "C5–C7": 1.42, "Ti1–C9": 2.4, "C7–C9": 1.41, "Ti1–C11": 2.35, "C2–C11": 1.43, "C9–C11": 1.41}, "bader_charge_e": 0.1, "bader_charges_e": {"Ti1": 1.17, "C2": -0.75, "C3": -0.12, "C5": -0.1, "C7": -0.12, "C9": -0.1, "C11": -0.13}, "work_function_eV": {"clean": 4.68, "with_it": 4.13}, "d_band_centre_of_the_bonded_atoms_when_clean_eV": 1.08, "largest_move_of_a_slab_atom_Å": 0.37, "poses_and_their_eV_above_it_on_the_structures_mesh": [["Ti to 4 Si and 2 Ti; C to 1 Si", 0.0], ["Ti to 4 Si and 2 Ti; C to 1 Si", 0.09], ["Ti to 4 Si and 1 Ti; C to 1 Si", 0.41]], "structure_Å": "Ti1 0.00 0.00 0.78; C2 0.97 -1.72 1.94; C3 -0.39 -1.67 2.40; H4 -1.03 -2.55 2.26; C5 -0.94 -0.49 2.93; H6 -2.00 -0.46 3.20; C7 -0.14 0.67 3.06; H8 -0.58 1.60 3.41; C9 1.24 0.61 2.75; H10 1.86 1.49 2.87; C11 1.78 -0.57 2.21; H12 2.84 -0.59 1.91; Ti(s) -0.14 0.02 -1.95; Ti(s) 2.78 -0.73 -1.00; Si(s) -1.02 -2.17 -0.65; Si(s) 1.64 1.56 -0.50; Si(s) 1.26 -2.58 0.27; Si(s) -1.96 1.50 0.08"}, "run_times": ["a search for a fragment's poses with the learned potential PET-MAD (84 atoms): 765 s on 16 vCPUs (AMD EPYC).", "relaxations with a learned potential, and not DFT (84 atoms): 38 s on one shared H100.", "rev-vdW-DF2 relaxation of a slab, 4 runs (72 to 84 atoms): 25 to 237 s each on 16 vCPUs (AMD EPYC).", "rev-vdW-DF2 single point on a slab, with a search for lower electronic states, 3 runs (72 to 84 atoms): 15 to 208 s each on 16 vCPUs (AMD EPYC).", "r²SCAN+rVV10 single point on a slab, with a search for lower electronic states, 2 runs (72 to 84 atoms): 68 to 175 s each on 16 vCPUs (AMD EPYC).", "optB88-vdW single point on a slab, with a search for lower electronic states, 2 runs (72 to 84 atoms): 23 to 32 s each on 16 vCPUs (AMD EPYC).", "RPBE single point on a slab, with a search for lower electronic states, 2 runs (72 to 84 atoms): 31 to 44 s each on 16 vCPUs (AMD EPYC).", "rev-vdW-DF2 force constants of an adsorbate by finite differences in the DFT code, 2 runs (84 atoms): 374 to 609 s each on 16 vCPUs (AMD EPYC)."]}